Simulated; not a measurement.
{"formula": "KBaHg6", "space_group": "P-6m2", "property": "Bader charges", "method": {"name": "r²SCAN, with Bader's analysis of the density", "program": "our DFT code", "known_error": "In our tests on over 100 crystals, our DFT code's and VASP's mean charges of an element differed by 0.01 e in the median, and by about 0.3 e at most, in perchlorates, where our DFT code's match a calculation with all the electrons."}, "notes": ["A Bader charge is not an oxidation state: in a salt it's usually smaller, and in an alloy it also counts how the atoms share the space.", "Our own script averages the atoms' charges, and gives any maximum of the density on a bond between two like atoms of a non-metal or metalloid to those atoms.", "Electrons between the atoms, as in an electride, count as an atom's unless the density has a maximum there.", "The values leave out spin–orbit coupling."], "structure": {"cell": {"a": 7.228, "c": 5.311}, "sites": [["K", "1a", 0, 0, 0], ["Ba", "1d", "1/3", "2/3", 0.5], ["Hg", "3j", 0.5182, 0.4818, 0], ["Hg", "3k", 0.8183, 0.1817, 0.5]], "relaxed_in": "r²SCAN", "starting_structure": "a calculated one from the Open Quantum Materials Database"}, "values": {"mean_charges_e": {"K": 0.77, "Ba": 1.31, "Hg": -0.35}, "mean_basin_volumes_Å3": {"K": 20.5, "Ba": 27.9, "Hg": 32.0}}, "ground_state": {"method": "r²SCAN", "program": "our DFT code", "energy_above_hull_meV_per_atom": 17, "magnetic_order": "none"}, "run_times": {"this_property": ["Our DFT code, r²SCAN single point with Bader charges (8 atoms, 490 k-points): 38 s on 4 vCPUs (Intel Xeon)."]}}